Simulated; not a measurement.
{"formula": "Sb2Te3", "space_group": "R-3m", "property": "the elastic constants, and the bulk, shear and Young's moduli", "method": {"name": "small strains, starting from the crystal as relaxed in r²SCAN", "program": "our DFT code", "run_in": "r²SCAN", "as_run": ["Our DFT code strained the relaxed crystal, in r²SCAN."], "by_quantity": ["bulk modulus: r²SCAN, Hill's mean"], "in_general": "The cell is strained slightly along each independent direction, its atoms are relaxed, and the elastic constants are read from the stresses, in the ground state's own method and magnetic order. The moduli are Hill's means for a dense polycrystal at 0 K. They say how a perfect crystal gives at first, and nothing of when it yields or breaks. Our DFT code, VASP or ABINIT gives the forces and stresses, and our own scripts fit the constants to them. Outside our DFT code they also relax the atoms, and they correct VASP's stress for its cutoff."}, "notes": ["Our DFT code strained the relaxed crystal, in r²SCAN."], "caution": "Some of these results are doubtful; see the notes after them.", "values": {"bulk_modulus_in_GPa": 21, "shear_modulus_in_GPa": 15, "Young's_modulus_in_GPa": 36}, "structure": {"cell": {"a": 4.305, "c": 31.958}, "sites": [["Sb", "6c", 0, 0, 0.3956], ["Te", "3a", 0, 0, 0], ["Te", "6c", 0, 0, 0.2182]], "relaxed_in": "r²SCAN", "starting_structure": "a measured one from the Crystallography Open Database"}, "notes_on_the_results": {"notes": ["Elastic constants in GPa (atoms relaxed under strains of about 1%, x along a and y in the plane of a and b): C₁₁ = 68.4, C₁₂ = 16.9, C₁₃ = 10.6, C₃₃ = 18.7, C₄₄ = 10.3, C₁₄ = −5.3.", "A polycrystal, by Hill's mean: bulk modulus 21.4 GPa, shear modulus 14.6 GPa, Young's modulus 35.6 GPa, Poisson's ratio 0.22. The crystal is so anisotropic that the mean is only a rough guide, since Reuss's and Voigt's bounds put the bulk modulus between 17.0 and 25.7 GPa and the shear modulus between 12.0 and 17.1 GPa."]}, "run_times": {"this_calculation": ["Our DFT code, r²SCAN relaxation in a fixed cell for the elastic constants, 5 runs (5 atoms, 16×16×16 k-mesh): from 46 s to 3.2 min (both of those: 3 steps) on 16 vCPUs (Intel Xeon), summing to 12 min.", "Our DFT code, r²SCAN single point for the elastic constants (5 atoms, 16×16×16 k-mesh): 14 s on 16 vCPUs (Intel Xeon).", "Together these used 3.2 vCPU-hours."]}}